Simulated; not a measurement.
{"formula": "SrY6Te8", "space_group": "Fm-3m", "property": "electric field gradients and quadrupole couplings", "method": {"name": "r²SCAN+rVV10", "program": "dft", "known_error": "In our tests on 74 crystals, 83 quadrupole couplings of various elements lay typically 10% from the measured ones, and within 25% four times in five, though small ones can be far off."}, "notes": ["The gradients are for atoms at rest. Vzz is the tensor's principal value of largest size. A site's number counts its element's sites in the structure's order.", "Spin–orbit coupling is left out, which can move the gradients at and beside Te. In our tests it moved some heavy elements' by next to nothing, and Bi's in Bi₂Se₃ by over half."], "caution": "Some of these results are doubtful; see the notes after them.", "structure": {"cell": {"a": 12.303}, "sites": [["Sr", "4a", 0, 0, 0], ["Y", "24d", 0, 0.25, 0.25], ["Te", "8c", 0.25, 0.25, 0.25], ["Te", "24e", 0.2628, 0, 0]], "relaxed_in": "r²SCAN+rVV10", "starting_structure": "a calculated one from the Alexandria database"}, "values": {"sites": {"Sr": {"Vzz_1e21_V_per_m2": 0.0}, "Y": {"Vzz_1e21_V_per_m2": -1.14, "asymmetry": 0.66}, "Te1": {"Vzz_1e21_V_per_m2": 0.0}, "Te2": {"Vzz_1e21_V_per_m2": -10.5, "asymmetry": 0.0, "Vzz_axis": "along ⟨100⟩ (towards a neighbouring Sr)"}}}, "ground_state": {"method": "r²SCAN+rVV10", "program": "dft", "energy_above_hull_meV_per_atom": 42, "magnetic_order": "none"}, "notes_on_the_results": {"notes": ["By Löwdin's projections, Te2's p orbital along the axis of Vzz holds 1.60 electrons, and the two across it 1.52 each on average. These counts move charge from anions to cations, so they compare only between sites with like neighbours, and to about 0.03 electron. In our tests an imbalance of under 0.2 electron followed the gradient poorly.", "At Y, a coarser mesh of k-points may change the gradient by up to a quarter, or by 0.04 × 10²¹ V/m² where it is small."]}, "run_times": {"this_property": ["r²SCAN+rVV10 single point with electric field gradients (15 atoms, 432 k-points): 11 s on 16 vCPUs (AMD EPYC).", "r²SCAN+rVV10 single point with electric field gradients (15 atoms, 6×6×6 k-mesh): 56 s on 4 vCPUs (Intel Xeon).", "r²SCAN+rVV10 single point (15 atoms, 6×6×6 k-mesh): 78 s on 4 vCPUs (Intel Xeon).", "Together these used 12 vCPU-minutes."]}}